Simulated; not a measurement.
{"material": "amorphous Ti₆₄Y₃₆ oxide", "nominal_atomic_percent": {"O": 64.54, "Ti": 22.7, "Y": 12.77}, "how_its_cells_were_made": "The learned potential PET-MAD-S 1.6 cooled 6 melts of about 100 atoms (starting temperature 3000 to 3700 K) at 67 to 220 K/ps, with its pressure corrected to DFT's, to 45% of their starting temperature, and then to 300 K in a few ps. VASP, in r²SCAN+rVV10 without spin, then relaxed each glass's atoms and volume at 0 K. Springs kept the hot anions from pairing. So fast a quench leaves more disorder than a real glass has, and the composition may really crystallise or unmix.", "cell": "Number 2 of 6. One cell's values scatter about the glass's.", "atoms_in_the_cell": {"O": 62, "Ti": 22, "Y": 12}, "structure": {"method": "A learned potential's quench, last relaxed in r²SCAN+rVV10 by our DFT code.", "cubic_cell_side_angstrom": 10.464, "positions_angstrom": {"O": [[8.98, 10.03, 5.31], [4.85, 7.16, 6.4], [5.82, 9.62, 2.36], [4.54, 10.3, 6.69], [2.43, 1.21, 7.11], [5.85, 3.39, 9.91], [7.03, 8.68, 6.31], [3.28, 9.0, 3.39], [6.25, 4.84, 7.55], [8.42, 6.53, 6.5], [4.04, 5.81, 9.66], [3.16, 3.9, 1.04], [10.05, 4.12, 7.59], [0.84, 3.3, 2.66], [3.11, 5.19, 6.58], [4.28, 5.31, 3.31], [2.47, 2.64, 4.51], [2.03, 3.93, 8.63], [10.15, 2.21, 4.94], [9.37, 7.15, 1.16], [8.51, 3.35, 1.71], [1.85, 8.62, 6.35], [9.58, 9.9, 10.36], [0.82, 4.98, 5.43], [5.19, 10.2, 9.09], [8.19, 5.44, 9.99], [10.28, 7.78, 4.9], [5.67, 7.44, 3.81], [9.95, 8.45, 7.76], [0.08, 4.59, 0.61], [3.75, 1.78, 9.4], [6.91, 0.83, 6.06], [1.08, 7.87, 10.1], [2.63, 7.0, 4.62], [10.32, 1.08, 2.22], [8.06, 8.37, 3.22], [2.32, 6.4, 2.02], [9.38, 2.32, 9.85], [4.71, 0.85, 4.19], [6.91, 8.4, 0.33], [6.04, 3.55, 2.76], [9.51, 1.05, 7.65], [1.6, 10.26, 8.99], [7.44, 1.41, 3.56], [1.3, 1.88, 0.18], [4.86, 7.18, 1.4], [4.9, 1.54, 1.29], [1.48, 6.55, 7.97], [3.47, 9.58, 0.76], [8.03, 3.01, 6.23], [6.87, 1.56, 8.47], [4.48, 2.66, 6.3], [1.71, 0.18, 4.64], [2.53, 1.06, 2.23], [3.27, 8.49, 8.29], [7.01, 5.92, 2.01], [7.75, 9.66, 8.57], [7.24, 1.05, 0.48], [0.68, 8.69, 2.76], [9.53, 5.7, 3.24], [6.87, 4.98, 5.0], [6.55, 7.29, 8.58]], "Ti": [[6.64, 7.95, 1.99], [4.11, 10.37, 2.29], [6.54, 6.57, 6.97], [10.28, 2.67, 1.21], [7.05, 2.21, 2.05], [1.23, 4.92, 7.23], [6.39, 10.22, 7.46], [3.43, 0.01, 8.18], [0.95, 1.67, 3.69], [5.66, 1.5, 9.91], [1.27, 8.51, 8.4], [3.1, 7.06, 6.51], [1.6, 8.79, 4.51], [8.94, 5.32, 1.19], [8.91, 1.3, 5.99], [9.69, 7.54, 3.02], [6.06, 5.66, 3.61], [8.53, 0.61, 9.54], [3.07, 2.16, 0.77], [3.68, 7.21, 2.91], [9.04, 8.35, 6.18], [3.43, 1.38, 5.47]], "Y": [[4.83, 8.02, 9.83], [6.67, 9.82, 4.4], [1.13, 9.91, 0.89], [9.17, 4.68, 5.32], [8.6, 7.8, 9.57], [6.18, 2.75, 5.01], [1.88, 5.71, 10.34], [0.84, 2.03, 8.49], [5.15, 4.9, 0.9], [4.26, 3.99, 8.12], [7.95, 3.69, 8.5], [2.13, 4.74, 3.75]]}}, "density": {"method": "The volume that VASP's r²SCAN+rVV10 gave after the learned potential's quench.", "known_error": "It was 4% from the measured density (root mean square) in 45 oxide glasses and dense films.", "g_per_cm3": 4.51}, "thermal_conductivity": {"method": "Calculated by the harmonic theory of Allen and Feldman, in r²SCAN+rVV10 without spin, by our plane-wave PAW DFT code. That relaxed the cell's atoms again at its volume, to 0.003 eV/Å, and found its force constants by perturbation theory, at 500 eV and Γ. They were interpolated to 4×4×4 wavevectors, with the long-ranged forces of the Born charges. A mode's diffusivity sums its couplings to the others by the heat flux, and we gave that sum's delta function a Gaussian's standard deviation of 1.2 meV, which is four spacings of the lower half of the modes. The modes have Bose–Einstein statistics, and the structure is frozen at every temperature. Anharmonicity, the long free paths of sound waves, any electrons' heat and a film's interfaces are left out.", "known_error": "It usually reads low, and it failed its check on films. For about 55 bulk oxide glasses at room temperature, it gave a median 0.8 of the measured value, and 0.65 to 1.1 for eight in ten. About a quarter of those were measured as diffusivities, which we multiplied by our own heat capacities. For 19 oxide and nitride films the median was 0.8 too, but that range was 0.5 to 1.6, and it predicted the changes between one laboratory's films no better than assuming none. In–Zn and In–Ga–Zn oxides read 0.45 to 0.75, and no oxide of Hf or Zr could be checked. Other temperatures are nearly unchecked, and the cold values can be much lower still, as Si₃N₄'s was at 100 K.", "at_300_k_w_per_m_k": 1.04, "along_x_y_and_z_at_300_k_w_per_m_k": [1.1, 0.986, 1.04], "by_temperature_w_per_m_k": {"100 K": 0.483, "150 K": 0.698, "200 K": 0.853, "250 K": 0.964, "300 K": 1.04, "400 K": 1.14, "500 K": 1.2, "600 K": 1.23}}, "dielectric_response": {"method": "Perturbation theory in r²SCAN+rVV10 by our DFT code, on a shifted 2×2×2 mesh, with the ions' part from the harmonic modes at Γ. One soft mode can dominate that part in a cell.", "known_error": "These weren't themselves checked against measurements. In 356 oxide cells both constants were a median 2% above those of a method in VASP, whose static constant erred by about 25% against measured oxides. That one was 1.6 to 1.8 times too high for five of nine films with much La or Zr, and only 0.4 to 0.6 of the four highest measured constants, those of Nb₂O₅, SrTa₂O₆, LaLuO₃ and a bismuth borate.", "electronic_dielectric_constant": 4.87, "static_dielectric_constant": 23.1, "mean_born_charges_e": {"O": -2.52, "Ti": 4.85, "Y": 4.13}}, "notes_on_the_results": {"remarks": ["1 of the 6 melts showed Bragg peaks at first, and ended amorphous only when cooled again, faster."]}, "run_times": ["r²SCAN+rVV10 relaxation, perturbation theory with a field and Allen–Feldman sums in our DFT code (96 atoms): 522 s on 16 vCPUs (AMD EPYC)."]}